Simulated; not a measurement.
{"formula": "LaYSn", "space_group": "I4/mmm", "property": "relaxed structure and formation energy", "method": {"name": "r²SCAN", "program": "dft", "known_error": "On alloys and other crystals with few anions or none in our tests, it missed measured formation enthalpies by 0.05 eV per atom and volumes by 1.5% on average. Its competing phases and elements may have used any of our builds. Put on one zero, their energies agreed within 0.13 meV per atom in nine of ten, but about one magnetic run in fifty ended in another state."}, "notes": ["A learned potential took the relaxation's first steps, and DFT finished it. No distortion of lower symmetry was looked for, except any that an order of spins or orbitals brings, so the crystal may be unstable against one.", "The values with spin–orbit coupling rest on a further run, with no atom moved and the spins started along c. All the others leave it out.", "The hull is built from a list of measured and predicted phases of these elements, in the same method. Most of those were relaxed by a learned potential and then loosely by DFT, which in a few left the potential's cell as it was.", "In our tests the cohesive energies of 22 transition metals missed by 0.4 eV per atom on average, and a compound carries its elements' errors in proportion.", "The states at the Fermi level are averaged over about 0.1 eV.", "The formation energy is relative to double hcp La, hcp Y (ferromagnetic in r²SCAN, unlike the real metal; the moments lower that metal by about 40 meV per Y atom) and grey Sn.", "Our list of phases has no other structure of this formula, so none was compared.", "r²SCAN puts grey tin, the reference for Sn, about 0.1 eV per atom too far below white tin, the metal (against the real difference in Mehl et al., arXiv:2010.07168). So a metal's formation energy can be about 0.1 eV too high for each Sn atom, as our fit to measured intermetallics also finds, with a wide scatter. That changes its energy above the hull only where elemental Sn is a competing phase.", "r²SCAN can give a metal moments that are too large, or that the real one lacks, and can choose the wrong order."], "structure": {"cell": {"a": 4.732, "c": 17.424}, "sites": [["La", "4e", 0, 0, 0.1782], ["Y", "4c", 0, 0.5, 0], ["Sn", "4e", 0, 0, 0.3722]], "relaxed_in": "r²SCAN", "before_relaxation": {"source": "a calculated one from the Alexandria database", "space_group": "I4/mmm", "cell": {"a": 4.709, "c": 17.422}, "sites": [["La", "4e", 0, 0, 0.1776], ["Y", "4c", 0, 0.5, 0], ["Sn", "4e", 0, 0, 0.3711]]}}, "values": {"formation_energy_eV_per_atom": -0.771, "energy_above_hull_meV_per_atom": 0, "cohesive_energy_eV_per_atom": 4.54, "band_gap_eV": 0.0, "states_at_fermi_level_per_eV_per_atom": 0.54, "unenhanced_sommerfeld_coefficient_mJ_per_K2_per_mol_of_atoms": 1.28, "density_g_per_cm3": 5.9, "volume_Å3_per_atom": 32.51, "magnetic_order": "ferromagnetic", "kind_of_order_is_decided_in_this_method": true, "net_moment_μB_per_formula_unit": 1.06, "formation_energy_with_spin_orbit_eV_per_atom": -0.774, "band_gap_with_spin_orbit_eV": 0.0, "states_at_fermi_level_with_spin_orbit_per_eV_per_atom": 0.56, "dimensions_of_bonding": 3, "is_polar": false, "nearest_neighbours_Å": {"Y–Sn": 3.25, "La–Sn": 3.38}, "neighbours": {"La": "5 Sn (1 at 3.38 and 4 at 3.46 Å), 4 Y at 3.90 Å and 4 La at 4.18 Å", "Y": "4 Sn at 3.25 Å, 4 Y at 3.35 Å and 4 La at 3.90 Å", "Sn": "4 Y at 3.25 Å and 5 La (1 at 3.38 and 4 at 3.46 Å)"}, "lowest_mixture_of_other_formulas": [{"formula": "Y5Sn3", "space_group": "P6_3/mcm", "share_of_atoms": 0.533, "formation_energy_eV_per_atom": -0.866, "structure_is_from": "the Materials Project"}, {"formula": "La3Sn", "space_group": "Pm-3m", "share_of_atoms": 0.333, "formation_energy_eV_per_atom": -0.556, "structure_is_from": "the Materials Project"}, {"formula": "La5Sn3", "space_group": "P6_3/mcm", "share_of_atoms": 0.133, "formation_energy_eV_per_atom": -0.832, "structure_is_from": "the Materials Project"}], "energy_above_that_mixture_meV_per_atom": -13}, "notes_on_the_results": {"notes": ["The relaxed crystal is itself among the listed phases, one from Alexandria."]}, "run_times": {"relaxation_and_ground_state": ["The learned potential PET-MAD, first guess at the structure, which DFT may not use (6 atoms): 10 s on 4 vCPUs (AMD EPYC).", "r²SCAN single point, 11 runs: from 8 s (6 atoms, 243 k-points, light settings) to 53 s (6 atoms, 243 k-points, spin-polarised, light settings) on 4 vCPUs (AMD EPYC), summing to 4.4 min.", "r²SCAN single point, 3 runs (12 atoms, 144 k-points, spin-polarised, light settings): 23 to 34 s each on 16 vCPUs (AMD EPYC), summing to 83 s.", "r²SCAN relaxation, 4 runs (spin-polarised): from 12 s (6 atoms, 243 k-points, 5 steps) to 95 s (12 atoms, 128 k-points, 9 steps) on 16 vCPUs (AMD EPYC), summing to 4.1 min.", "r²SCAN single point with band energies (6 atoms, 512 k-points, bands at 127 k-points, spin-polarised): 15 s on 16 vCPUs (AMD EPYC).", "r²SCAN single point with density of states (6 atoms, 147 k-points, 1,176-point k-mesh for the density of states, spin-polarised): 10 s on 16 vCPUs (AMD EPYC).", "r²SCAN+SOC single point with density of states (6 atoms, 147 k-points, 1,176-point k-mesh for the density of states): 27 s on 16 vCPUs (AMD EPYC).", "Together these used 2.0 vCPU-hours."]}}